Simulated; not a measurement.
{"series": "Crystals in P-62m with 3 Ag, 3 Lu and 1+2 X in the primitive cell: Hall coefficients", "what_changes": "the element X, and at times its site or the structure's type", "about": "These values are gathered from the members' own records, and the series may have further members that aren't given here. A pair of members is compared in the methods that have both. The methods disagree on it if two put it in opposite orders, each by more than any stated margin, and it's otherwise too close to tell if one is within that margin. Signs are counted likewise. A percentage is null where the mean size is within the margin. Agreement between methods doesn't show that they're right.", "quantities": [{"quantity": "the mean weak-field Hall coefficient at 295 K, for equal mean free paths, in 1e-10 m³/C", "methods_and_checks": ["Plane-wave PAW DFT, on perfect crystals at zero pressure, some of which may really be disordered, or stable only at another pressure or temperature. The main method is r²SCAN. Every method takes the main one's 0 K lattice. The transport is semiclassical, and the scattering isn't calculated: all states are assumed to have equal paths. The mean is a third of the Hall tensor's trace, and is negative for electrons. Our Hall coefficients missed their lab check, which was fixed beforehand for equal paths. In 15 nonmagnetic compounds at room temperature, two of them silicides and none an aluminide, the main method's differed from the measured ones by a median 59%, with one sign wrong, and 5 of 14 elements' signs were wrong too. For equal times the compounds' differed by 57%, with no sign wrong. With the phonons' own scattering they differed by 39%, with no sign wrong, in the 14 that gave a value. Most of the measurements are of films or were read off figures, and three doubtful ones were left out. Other studies of three of our worst misses, which we looked for only afterwards, differ from those used by up to tenfold and lie nearer to ours, so these figures may overstate our errors up to twofold."], "members": [{"member": "LuAgSi (P-62m)", "note": "In r²SCAN its bands' parts of the mean Hall coefficient for equal paths nearly cancel, so unequal scattering could change even its sign. In r²SCAN its ρλ differs 2.1-fold between directions, so a polycrystal's Hall coefficient can lie far from this mean.", "r²SCAN": -2.82, "PBEsol": 0.317, "LAK": -4.41, "HSE06": -3.97, "r²SCAN with spin–orbit coupling": -5.08}, {"member": "LuAgSn (P-62m)", "note": "In r²SCAN its bands' parts of the mean Hall coefficient for equal paths nearly cancel, so unequal scattering could change even its sign. In r²SCAN its ρλ differs 2.2-fold between directions, so a polycrystal's Hall coefficient can lie far from this mean.", "r²SCAN": 0.341, "PBEsol": 9.06, "LAK": 0.143, "HSE06": -2.65, "r²SCAN with spin–orbit coupling": -1.43}, {"member": "LuAgPb (P-62m)", "note": "In r²SCAN its bands' parts of the mean Hall coefficient for equal paths nearly cancel, so unequal scattering could change even its sign. In r²SCAN its ρλ differs 2.3-fold between directions, so a polycrystal's Hall coefficient can lie far from this mean.", "r²SCAN": 5.61, "PBEsol": 14.4, "LAK": 5.41, "HSE06": 1.92, "r²SCAN with spin–orbit coupling": -12.3}], "agreement": {"margin": 0.05, "all methods": {"on_each_member's_sign": {"agree": 0, "disagree": 3}, "on_each_pair's_order": {"agree": 1, "disagree": 2}}, "PBEsol against r²SCAN": {"on_each_member's_sign": {"agree": 2, "disagree": 1}, "on_each_pair's_order": {"agree": 3, "disagree": 0}, "mean_difference": 6.88, "mean_absolute_difference_as_percent_of_the_mean_size": 235.4, "mean_absolute_difference_in_changes_between_members_as_percent_of_their_mean_size": 67.1}, "LAK against r²SCAN": {"on_each_member's_sign": {"agree": 3, "disagree": 0}, "on_each_pair's_order": {"agree": 3, "disagree": 0}, "mean_difference": -0.663, "mean_absolute_difference_as_percent_of_the_mean_size": 22.7, "mean_absolute_difference_in_changes_between_members_as_percent_of_their_mean_size": 16.5}, "HSE06 against r²SCAN": {"on_each_member's_sign": {"agree": 2, "disagree": 1}, "on_each_pair's_order": {"agree": 3, "disagree": 0}, "mean_difference": -2.61, "mean_absolute_difference_as_percent_of_the_mean_size": 89.3, "mean_absolute_difference_in_changes_between_members_as_percent_of_their_mean_size": 30.1}, "r²SCAN with spin–orbit coupling against r²SCAN": {"on_each_member's_sign": {"agree": 1, "disagree": 2}, "on_each_pair's_order": {"agree": 1, "disagree": 2}, "mean_difference": -7.31, "mean_absolute_difference_as_percent_of_the_mean_size": 250.2, "mean_absolute_difference_in_changes_between_members_as_percent_of_their_mean_size": 191.4}}}, {"quantity": "the mean weak-field Hall coefficient at 295 K, for equal relaxation times, in 1e-10 m³/C", "methods_and_checks": ["Plane-wave PAW DFT, on perfect crystals at zero pressure, some of which may really be disordered, or stable only at another pressure or temperature. The main method is r²SCAN. Every method takes the main one's 0 K lattice. The transport is semiclassical, and the scattering isn't calculated: all states are assumed to have equal times. The mean is a third of the Hall tensor's trace, and is negative for electrons. Our Hall coefficients missed their lab check, which was fixed beforehand for equal paths. In 15 nonmagnetic compounds at room temperature, two of them silicides and none an aluminide, the main method's differed from the measured ones by a median 59%, with one sign wrong, and 5 of 14 elements' signs were wrong too. For equal times the compounds' differed by 57%, with no sign wrong. With the phonons' own scattering they differed by 39%, with no sign wrong, in the 14 that gave a value. Most of the measurements are of films or were read off figures, and three doubtful ones were left out. Other studies of three of our worst misses, which we looked for only afterwards, differ from those used by up to tenfold and lie nearer to ours, so these figures may overstate our errors up to twofold."], "members": [{"member": "LuAgSi (P-62m)", "note": "In r²SCAN its bands' parts of the mean Hall coefficient for equal paths nearly cancel, so unequal scattering could change even its sign. In r²SCAN its ρλ differs 2.1-fold between directions, so a polycrystal's Hall coefficient can lie far from this mean.", "r²SCAN": -8.19, "PBEsol": -4.16, "LAK": -9.57, "HSE06": -11.5, "r²SCAN with spin–orbit coupling": -11.5}, {"member": "LuAgSn (P-62m)", "note": "In r²SCAN its bands' parts of the mean Hall coefficient for equal paths nearly cancel, so unequal scattering could change even its sign. In r²SCAN its ρλ differs 2.2-fold between directions, so a polycrystal's Hall coefficient can lie far from this mean.", "r²SCAN": 13.2, "PBEsol": 17.8, "LAK": 11.7, "HSE06": 14.0, "r²SCAN with spin–orbit coupling": 8.81}, {"member": "LuAgPb (P-62m)", "note": "In r²SCAN its bands' parts of the mean Hall coefficient for equal paths nearly cancel, so unequal scattering could change even its sign. In r²SCAN its ρλ differs 2.3-fold between directions, so a polycrystal's Hall coefficient can lie far from this mean.", "r²SCAN": 48.9, "PBEsol": 44.3, "LAK": 45.5, "HSE06": 46.5, "r²SCAN with spin–orbit coupling": -2.61}], "agreement": {"margin": 0.05, "all methods": {"on_each_member's_sign": {"agree": 2, "disagree": 1}, "on_each_pair's_order": {"agree": 2, "disagree": 1}}, "PBEsol against r²SCAN": {"on_each_member's_sign": {"agree": 3, "disagree": 0}, "on_each_pair's_order": {"agree": 3, "disagree": 0}, "mean_difference": 1.34, "mean_absolute_difference_as_percent_of_the_mean_size": 18.8, "mean_absolute_difference_in_changes_between_members_as_percent_of_their_mean_size": 16.1}, "LAK against r²SCAN": {"on_each_member's_sign": {"agree": 3, "disagree": 0}, "on_each_pair's_order": {"agree": 3, "disagree": 0}, "mean_difference": -2.09, "mean_absolute_difference_as_percent_of_the_mean_size": 8.9, "mean_absolute_difference_in_changes_between_members_as_percent_of_their_mean_size": 3.5}, "HSE06 against r²SCAN": {"on_each_member's_sign": {"agree": 3, "disagree": 0}, "on_each_pair's_order": {"agree": 3, "disagree": 0}, "mean_difference": -1.64, "mean_absolute_difference_as_percent_of_the_mean_size": 9.3, "mean_absolute_difference_in_changes_between_members_as_percent_of_their_mean_size": 7.2}, "r²SCAN with spin–orbit coupling against r²SCAN": {"on_each_member's_sign": {"agree": 2, "disagree": 1}, "on_each_pair's_order": {"agree": 2, "disagree": 1}, "mean_difference": -19.7, "mean_absolute_difference_as_percent_of_the_mean_size": 84.2, "mean_absolute_difference_in_changes_between_members_as_percent_of_their_mean_size": 84.4}}}, {"quantity": "the transverse magnetoresistance at 295 K, in 10 T and for a path of 10 nm, in %", "methods_and_checks": ["Plane-wave PAW DFT, on perfect crystals at zero pressure, some of which may really be disordered, or stable only at another pressure or temperature. The main method is r²SCAN. Every method takes the main one's 0 K lattice. The transport is semiclassical, and the scattering isn't calculated: all states are assumed to have equal paths. It's a mean over three axes at right angles, and has no lab check."], "members": [{"member": "LuAgSi (P-62m)", "r²SCAN": 2.4, "PBEsol": 2.0, "LAK": 2.9, "HSE06": 3.1, "r²SCAN with spin–orbit coupling": 2.3}, {"member": "LuAgSn (P-62m)", "r²SCAN": 1.4, "PBEsol": 1.5, "LAK": 1.3, "HSE06": 1.4, "r²SCAN with spin–orbit coupling": 1.5}, {"member": "LuAgPb (P-62m)", "r²SCAN": 2.5, "PBEsol": 2.1, "LAK": 2.7, "HSE06": 2.6, "r²SCAN with spin–orbit coupling": 3.5}], "agreement": {"margin": 0.01, "all methods": {"on_each_member's_sign": {"agree": 3, "disagree": 0}, "on_each_pair's_order": {"agree": 2, "disagree": 1}}, "PBEsol against r²SCAN": {"on_each_member's_sign": {"agree": 3, "disagree": 0}, "on_each_pair's_order": {"agree": 3, "disagree": 0}, "mean_difference": -0.233, "mean_absolute_difference_as_percent_of_the_mean_size": 14.3, "mean_absolute_difference_in_changes_between_members_as_percent_of_their_mean_size": 45.5}, "LAK against r²SCAN": {"on_each_member's_sign": {"agree": 3, "disagree": 0}, "on_each_pair's_order": {"agree": 2, "disagree": 1}, "mean_difference": 0.2, "mean_absolute_difference_as_percent_of_the_mean_size": 12.7, "mean_absolute_difference_in_changes_between_members_as_percent_of_their_mean_size": 54.5}, "HSE06 against r²SCAN": {"on_each_member's_sign": {"agree": 3, "disagree": 0}, "on_each_pair's_order": {"agree": 2, "disagree": 1}, "mean_difference": 0.267, "mean_absolute_difference_as_percent_of_the_mean_size": 12.7, "mean_absolute_difference_in_changes_between_members_as_percent_of_their_mean_size": 63.6}, "r²SCAN with spin–orbit coupling against r²SCAN": {"on_each_member's_sign": {"agree": 3, "disagree": 0}, "on_each_pair's_order": {"agree": 3, "disagree": 0}, "mean_difference": 0.333, "mean_absolute_difference_as_percent_of_the_mean_size": 19.0, "mean_absolute_difference_in_changes_between_members_as_percent_of_their_mean_size": 100.0}}}]}